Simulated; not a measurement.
{"formula": "Y5Al3", "space_group": "P6_3/mcm", "property": "Bader charges", "method": {"name": "r²SCAN, with Bader's analysis of the density", "program": "our DFT code", "known_error": "In our tests on over 100 crystals, our DFT code's and VASP's mean charges of an element differed by 0.01 e in the median, and by about 0.3 e at most, in perchlorates, where our DFT code's match a calculation with all the electrons."}, "notes": ["Sites are numbered by element in the order of the structure's list, and are given only where an element's atoms differ by 0.05 e or more.", "A Bader charge is not an oxidation state: in a salt it's usually smaller, and in an alloy it also counts how the atoms share the space.", "Our own script averages the atoms' charges, and gives any maximum of the density on a bond between two like atoms of a non-metal or metalloid to those atoms.", "Electrons between the atoms, as in an electride, count as an atom's unless the density has a maximum there."], "caution": "The crystal's structure or ground state is in some doubt; see the notes after the results.", "values": {"mean_charges_e": {"Y": 1.32, "Al": -2.21}, "charges_of_unlike_sites_e": {"Y1": 1.37, "Y2": 1.3}, "mean_basin_volumes_Å3": {"Y": 20.7, "Al": 39.3}}, "structure": {"cell": {"a": 8.867, "c": 6.505}, "sites": [["Y", "4d", "1/3", "2/3", 0], ["Y", "6g", 0.2458, 0, 0.25], ["Al", "6g", 0.6009, 0, 0.25]], "relaxed_in": "r²SCAN", "starting_structure": "a calculated one from the Materials Project"}, "ground_state": {"method": "r²SCAN", "program": "our DFT code", "energy_above_hull_meV_per_atom": 44, "magnetic_order": "ferromagnetic", "kind_of_order_is_decided_in_this_method": false}, "notes_on_the_results": {"notes": ["The remaining notes are on the crystal's structure and ground state.", "Another structure of this formula, one built by analogy in space group I4/mcm, lies 36 meV per atom below the crystal.", "The magnetic order is undecided, since the lowest states are too close to rank with confidence. DFT often gives a metal weak moments that the real one lacks, so this one's may not be real."]}, "run_times": {"this_property": ["Our DFT code, r²SCAN single point with Bader charges (16 atoms, 288 k-points, spin-polarised): 60 s on 16 vCPUs (Intel Xeon)."]}}